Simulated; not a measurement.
{"formula": "Cu2ZnGeS4", "space_group": "I-42m", "property": "point defect", "of": {"defect": "Zn on Cu's site"}, "method": {"name": "r²SCAN supercell at one k-point, searched from several starting structures in PBEsol, corrected for its size, and set against HSE06's band edges", "program": "VASP 6.6.1, with our DFT code for the band edges and the permittivity, and pydefect 0.10.1 for the correction", "known_error": "This sort of defect wasn't checked systematically, but donors' levels deeper than 0.1 eV were 0.4 eV from measured ones on average, and anion vacancies' 0.6 eV; formation energies were 0.5 eV off for Schottky and Frenkel pairs, nearly all in halides, and a like calculation of neutral oxygen vacancies was 0.8 eV off."}, "notes": ["Charges from +1 to −1 were calculated, in a supercell of 48 atoms whose images lie 9.9 Å apart. There, at one mean-value k-point, away from Γ, VASP relaxed eight defect structures with PBEsol, and then, with r²SCAN, the best at each charge that the defect held. A relaxation stops, often at its first step in the second functional, once it is predicted to gain under 4 meV more in the first or 8 meV in the second, and that gain is counted. One that runs out of steps may have up to 50 meV left. The size correction (after Kumagai and Oba) uses a static permittivity of 10.0 to 10.7 by axis.", "Only the nearest neighbours are listed, so longer bonds may be left out.", "The remaining notes are on the crystal's structure and ground state.", "r²SCAN puts Cu's and Ag's filled d levels too high, so such a compound's gap is typically 0.6 to 1.1 eV too narrow, and can close."], "caution": "Some of these results are doubtful; see the notes after them.", "structure": {"cell": {"a": 5.28, "c": 10.626}, "sites": [["Cu", "4d", 0, 0.5, 0.25], ["Zn", "2a", 0, 0, 0], ["Ge", "2b", 0, 0, 0.5], ["S", "8i", 0.2422, 0.2422, 0.373]], "relaxed_in": "r²SCAN", "starting_structure": "a calculated one from the Materials Project"}, "values": {"host_band_gap_eV": 1.64, "stable_charges": [1, 0], "further_charges_may_be_stable": true, "transition_levels": [{"charges": "+1/0", "above_valence_band_eV": null, "below_conduction_band_eV": null}], "formation_energy_with_fermi_level_at_valence_band_top_eV": {"+1": -0.23, "0": null}, "formation_energy_with_fermi_level_in_mid_gap_eV": 0.59, "growth_for_these_energies": {"favours_the_defect": "most", "chemical_potentials_from_elements_at_0_K_eV": {"Zn": -1.36, "Cu": -0.36}, "in_equilibrium_with": ["elemental Ge", "solid GeS₂ from the Materials Project", "solid ZnS from the Materials Project"]}, "opposite_growth": {"chemical_potentials_from_elements_at_0_K_eV": {"Zn": -1.31, "Cu": -0.28}, "in_equilibrium_with": ["solid ZnS from the Materials Project", "solid Cu₅Ge₂S₇ (structure by analogy)"], "adds_to_formation_energy_eV": 0.03}}, "ground_state": {"method": "r²SCAN", "program": "our DFT code", "energy_above_hull_meV_per_atom": 0, "magnetic_order": "none"}, "notes_on_the_results": {"notes": ["Aligned by the mean electrostatic potential, HSE06's valence-band top lies 0.67 eV below r²SCAN's, and its conduction-band bottom 0.16 eV above r²SCAN's, whose gap is 0.80 eV with the supercell's settings. Unless it is said below, a deep level stays put while those edges move, so its depth changes by that edge's shift.", "The level (+1/0) isn't settled: at a charge of 0, the search for a trapped electron found only one that has at most a quarter of its orbital on any one atom, and whose depth this method can't give. It isn't known whether the defect can turn negative.", "At a charge of +1, it has 4 S at 2.33 Å, where Cu had 4 S at 2.28 Å.", "These further numbers aren't settled. By r²SCAN's own states, at +1, 0 and −1, (+1/0) lies 0.21 eV inside the conduction band. A carrier in a wide orbital is counted from its band edge there, and moves with it from r²SCAN to HSE06. The energy of an electron in a wide orbital depends on the cell. At its one k-point, the perfect crystal's lowest empty level lies 0.58 eV above the conduction-band bottom. At a charge of 0 the search for a trapped electron found one that is bound by 0.14 eV, but only 23% of it lies on its leading atom. The distortion that traps the electron costs 0.43 eV, so that its light would peak at 1.07 eV.", "These numbers aren't settled, and are only for information. With the Fermi level at the valence-band top, the formation energy came out at 1.39 eV or less at a charge of 0. A bound isn't a run's energy, but that of the next charge with a weakly bound carrier added.", "With the Fermi level at the valence-band top, the formation energy is 3.68 eV at a charge of −1. By these runs that charge is never stable, and in a larger cell the defect may not keep it.", "With the Fermi level less than 0.23 eV above the valence-band top its energy is below zero, so it would form until it had pushed the Fermi level back.", "Another form of this crystal is 5 meV per atom lower, so this one may be unstable to a distortion that this supercell can't hold."]}, "run_times": {"this_property": ["Our DFT code, r²SCAN single point (8 atoms, 75 k-points): 4 s on 4 vCPUs (AMD EPYC).", "Our DFT code, HSE06 single point with band energies (8 atoms, 5×5×5 k-mesh, bands at 1 k-point): 28 s on 16 vCPUs (AMD EPYC).", "Our DFT code, r²SCAN single point with band energies (8 atoms, 147 k-points, bands at 4 k-points): 6 s on 4 vCPUs (AMD EPYC).", "Our DFT code, r²SCAN DFPT Γ-point phonons, permittivity and Born charges with their ground state (8 atoms, 245 k-points, 2,400-point non-uniform k-mesh for the field's response in a reduced basis): 9.8 min on 16 vCPUs (AMD EPYC).", "pydefect, finite-size charge corrections, 16 runs: 2 to 4 s each on 4 vCPUs (AMD EPYC), summing to 50 s.", "Its runs, timed or not, include those on the perfect crystal, and any on an element, but not those behind its hull of competing phases."]}}